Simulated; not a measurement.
{"formula": "RbPdPuS3", "space_group": "P2_1/m", "property": "band gap", "method": {"name": "HSE06, without phonons or spin–orbit coupling", "program": "dft", "known_error": "In our tests HSE06 left no gap in two magnets that are measured to have one of about 1 eV or more."}, "notes": ["The calculation keeps the crystal's symmetry, so it could miss a gap that needs orbitals or charges to order, or atoms to pair.", "Spin–orbit coupling, which is left out, can open a gap in a partly filled 4d or 5d shell.", "The remaining notes are on the crystal's structure and ground state.", "A partly filled 5f shell has several states in r²SCAN, and a calculation can end in one that is up to 0.1 eV per atom above the lowest, with another gap and another ranking of the magnetic orders.", "r²SCAN puts the filled 5f levels of plutonium too high and the empty ones too low, which can close a gap, and then makes its magnetic order unreliable.", "r²SCAN+rVV10 can give a metal moments that are too large, or that the real one lacks, and can choose the wrong order."], "caution": "The crystal's structure or ground state is in some doubt; see the notes after the results.", "structure": {"cell": {"a": 8.649, "b": 4.099, "c": 9.354, "beta": 108.32}, "sites": [["Rb", "2e", 0.2063, 0.25, 0.2459], ["Pd", "2e", 0.0909, 0.25, 0.5808], ["Pu", "2e", 0.6828, 0.25, 0.151], ["S", "2e", 0.1244, 0.25, 0.8674], ["S", "2e", 0.5307, 0.25, 0.8463], ["S", "2e", 0.7949, 0.25, 0.4554]], "relaxed_in": "r²SCAN+rVV10", "starting_structure": "a calculated one from the Alexandria database"}, "values": {"band_gap_eV": 0.0}, "ground_state": {"method": "r²SCAN+rVV10", "program": "dft", "energy_above_hull_meV_per_atom": 93, "band_gap_eV": 0.0, "band_gap_with_spin_orbit_eV": 0.0, "magnetic_order": "ferromagnetic", "kind_of_order_is_decided_in_this_method": false}, "notes_on_the_results": {"notes": ["Neither spin has a gap at the Fermi level in HSE06.", "The remaining notes are on the crystal's structure and ground state.", "The ground state's moments on plutonium are the spins alone, without the orbital moments that spin–orbit coupling brings. The real moments on plutonium, and their order, may be quite different, or they may vanish.", "The magnetic order is undecided, since the lowest states are too close to rank with confidence."]}, "run_times": {"this_property": ["HSE06 single point with band energies (12 atoms, 48 k-points, bands at 9 k-points, spin-polarised): 25 min on 16 vCPUs (Intel Xeon).", "HSE06 single point with band energies, 2 runs (12 atoms, 48 k-points, bands at 9 k-points, spin-polarised): 12 to 13 min each on 32 vCPUs (Intel Xeon).", "PBEsol+U single point, 4 runs (12 atoms, 12 k-points, spin-polarised): 20 to 70 s each on 4 vCPUs (Intel Xeon), summing to 2.8 min.", "PBEsol+U search for the lowest filling of the orbitals (12 atoms, 12 k-points, spin-polarised, light settings): 8.7 min on 4 vCPUs (Intel Xeon).", "HSE06 single point with band energies, with its SCF unconverged, 2 runs (12 atoms, 48 k-points, bands at 9 k-points, spin-polarised): 1.7 to 2.1 min each on 32 vCPUs (Intel Xeon).", "Together these used 23 vCPU-hours."]}}